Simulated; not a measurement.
{"formula": "HfBi4", "space_group": "P4/mcc", "property": "Bader charges", "method": {"name": "r²SCAN+rVV10, with Bader's analysis of the density", "program": "our DFT code", "known_error": "In our tests on over 100 crystals, our DFT code's and VASP's mean charges of an element differed by 0.01 e in the median, and by about 0.3 e at most, in perchlorates, where our DFT code's match a calculation with all the electrons."}, "notes": ["A Bader charge is not an oxidation state: in a salt it's usually smaller, and in an alloy it also counts how the atoms share the space.", "Our own script averages the atoms' charges, and gives any maximum of the density on a bond between two like atoms of a non-metal or metalloid to those atoms.", "Electrons between the atoms, as in an electride, count as an atom's unless the density has a maximum there.", "The values leave out spin–orbit coupling."], "values": {"mean_charges_e": {"Hf": 1.01, "Bi": -0.25}, "mean_basin_volumes_Å3": {"Hf": 16.5, "Bi": 33.7}}, "structure": {"cell": {"a": 7.185, "c": 5.87}, "sites": [["Hf", "2a", 0, 0, 0.25], ["Bi", "8m", 0.1606, 0.3395, 0]], "relaxed_in": "r²SCAN+rVV10", "starting_structure": "a calculated one, made by putting other elements into a structure from the Materials Project or the Crystallography Open Database and relaxing it with the learned potential PET-OMat"}, "ground_state": {"method": "r²SCAN+rVV10", "program": "our DFT code", "energy_above_hull_meV_per_atom": 118, "magnetic_order": "none"}, "run_times": {"this_property": ["Our DFT code, r²SCAN+rVV10 single point with Bader charges (10 atoms, 300 k-points): 41 s on 4 vCPUs (Intel Xeon)."]}}